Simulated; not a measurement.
{"formula": "BaTi8O16", "space_group": "C2/c", "property": "relaxed structure and formation energy", "method": {"name": "r²SCAN+U (U = 1.4 eV on Ti)", "program": "dft", "known_error": "On oxides and halides with a U in our tests, it missed measured formation enthalpies by 0.03 eV per atom and volumes by 1% on average. Its competing phases and elements may have used one too. Put on one zero, their energies agreed within 0.13 meV per atom in nine of ten, but about one magnetic run in fifty ended in another state."}, "notes": ["The hull is built from a list of measured and predicted phases of these elements, in the same method. Most of those were relaxed by a learned potential and then loosely by DFT, which in a few left the potential's cell as it was.", "The energies of the metals with a U, and of O₂, F₂ and Cl₂, each have a shift that is fitted to measured formation enthalpies.", "A label such as Ti1 counts that element's sites, in the structure's order.", "The formation energy is relative to bcc Ba, Ti's fitted energy and O₂'s fitted energy.", "In our tests on six oxides and oxyhalides of Ti or V with one d electron, the gap in r²SCAN with a U was 0.1 to 0.7 eV too narrow in three, but about 0.8 too wide in the three whose measured gaps are only 0.1 to 0.2 eV.", "r²SCAN+U can choose the wrong magnetic order, or give one to a crystal that really has none.", "A U can give moments to a compound with one d electron that really has none, as it does the metal SrVO₃, and VO₂, whose ions really pair."], "caution": "Some of these results are doubtful; see the notes after them.", "structure": {"cell": {"a": 20.043, "b": 5.958, "c": 14.206, "beta": 133.7}, "sites": [["Ba", "4e", 0, 0.1285, 0.25], ["Ti", "8f", 0.0867, 0.3678, 0.0758], ["Ti", "8f", 0.0937, 0.1208, 0.5907], ["Ti", "8f", 0.2311, 0.3754, 0.8902], ["Ti", "8f", 0.2442, 0.1246, 0.3981], ["O", "8f", 0.0234, 0.1273, 0.9493], ["O", "8f", 0.0251, 0.378, 0.4537], ["O", "8f", 0.1421, 0.1386, 0.2143], ["O", "8f", 0.1473, 0.3877, 0.7112], ["O", "8f", 0.1791, 0.3727, 0.4091], ["O", "8f", 0.1801, 0.1222, 0.9072], ["O", "8f", 0.1903, 0.1223, 0.5872], ["O", "8f", 0.1928, 0.371, 0.0934]], "relaxed_in": "r²SCAN+U (U = 1.4 eV on Ti)", "before_relaxation": {"source": "a calculated one from the Materials Project", "space_group": "C2", "cell": {"a": 20.08, "b": 5.958, "c": 14.321, "beta": 133.44}, "sites": [["Ba", "2a", 0, 0, 0], ["Ba", "2b", 0, 0.2513, 0.5], ["Ti", "4c", 0.0894, 0.5193, 0.3294], ["Ti", "4c", 0.089, 0.7714, 0.8281], ["Ti", "4c", 0.0927, 0.022, 0.3406], ["Ti", "4c", 0.0926, 0.2696, 0.8416], ["Ti", "4c", 0.233, 0.5219, 0.1442], ["Ti", "4c", 0.2332, 0.7698, 0.6447], ["Ti", "4c", 0.2435, 0.0199, 0.1496], ["Ti", "4c", 0.243, 0.2719, 0.6491], ["O", "4c", 0.0274, 0.2653, 0.2043], ["O", "4c", 0.0276, 0.025, 0.7042], ["O", "4c", 0.0283, 0.5164, 0.7072], ["O", "4c", 0.0283, 0.7743, 0.2068], ["O", "4c", 0.1384, 0.274, 0.4603], ["O", "4c", 0.1385, 0.0165, 0.9603], ["O", "4c", 0.1417, 0.5261, 0.9589], ["O", "4c", 0.1416, 0.7663, 0.4589], ["O", "4c", 0.1764, 0.7754, 0.1589], ["O", "4c", 0.1766, 0.5156, 0.6592], ["O", "4c", 0.1783, 0.0248, 0.6596], ["O", "4c", 0.1788, 0.267, 0.16], ["O", "4c", 0.192, 0.0256, 0.3441], ["O", "4c", 0.1918, 0.2663, 0.8438], ["O", "4c", 0.1944, 0.5159, 0.348], ["O", "4c", 0.1946, 0.7763, 0.8484]]}}, "values": {"formation_energy_eV_per_atom": -3.317, "energy_above_hull_meV_per_atom": 3, "band_gap_eV": 0.63, "density_g_per_cm3": 4.2, "volume_Å3_per_atom": 12.26, "magnetic_order": "antiferromagnetic", "kind_of_order_is_decided_in_this_method": true, "net_moment_μB_per_formula_unit": 0.0, "dimensions_of_bonding": 3, "is_polar": false, "nearest_neighbours_Å": {"Ti–O": 1.84, "Ba–O": 2.95}, "neighbours": {"Ba": "10 O at 2.95 to 3.22 Å [2 more O at 3.50 Å]", "Ti1, Ti3 and Ti4": "6 O at 1.84 to 2.09 Å [TiO₆ octahedron, uneven bonds, angles 80 to 104°]", "Ti2": "6 O at 1.97 to 2.08 Å [TiO₆ octahedron, angles 80 to 102°]", "O1, O2, O5 and O6": "3 Ti at 1.93 to 2.09 Å and 1 Ba at 2.95 to 3.02 Å", "O3": "3 Ti (1 at 1.91, 1 at 1.99 and 1 at 2.01 Å) and 1 Ba at 3.22 Å", "O4, O7 and O8": "3 Ti at 1.84 to 2.02 Å"}, "shortest_distances_of_other_pairs_Å": {"Ti–Ti": 2.92, "Ba–Ti": 3.76}, "lowest_mixture_of_other_formulas": [{"formula": "BaTi7O14", "space_group": "P-1", "share_of_atoms": 0.88, "formation_energy_eV_per_atom": -3.322, "structure_is_from": "the Materials Project"}, {"formula": "TiO2", "space_group": "I4_1/amd", "share_of_atoms": 0.12, "formation_energy_eV_per_atom": -3.301, "structure_is_from": "the Materials Project"}], "energy_above_that_mixture_meV_per_atom": 3}, "notes_on_the_results": {"notes": ["DFT reaches this structure both by itself and after a learned potential has taken the relaxation's first steps. No distortion of lower symmetry was looked for, except any that an order of spins or orbitals brings, so the crystal may be unstable against one.", "The crystal's relaxation began in space group C2 with 50 atoms in the primitive cell, and ended within 0.03 Å of the higher symmetry of space group C2/c.", "Through its 10 O, Ba shares faces with 2 Ti, edges with 6 Ti, and corners with 12 Ti. Through its 6 O, each Ti shares a face with 0 to 1 Ba, edges with 0 to 2 Ba and 4 Ti, and corners with 0 to 3 Ba and 4 Ti (Ti–O–Ti 125 to 136°).", "The TiO₂ in the mixture lies 8 meV per atom below its usual form, which is in space group P4_2/mnm (COD 9001681).", "No other structure of this formula was found to lie lower.", "Occupations of the d shells' natural orbitals, out of 1 for each spin, with U = 1.4 eV on Ti: Ti1, majority 0.30, 0.29, 0.25, 0.15 × 2 and minority 0.29, 0.28, 0.16, 0.15 × 2; Ti2, majority 0.81, 0.26, 0.22, 0.12 × 2 and minority 0.24, 0.22, 0.12, 0.11, 0.08; Ti3, 0.30, 0.29, 0.17, 0.16, 0.15 in both spins; Ti4, majority 0.30 × 2, 0.20, 0.16, 0.14 and minority 0.30, 0.29, 0.17, 0.16, 0.14.", "The electrons with a U may settle in several states, and this is the lowest that a search found in this cell.", "Whether the band gap is direct is left open, since the calculated cell, of 100 atoms, is nearly 8 copies of a smaller one, whose bands it folds together."]}, "run_times": {"relaxation_and_ground_state": ["The learned potential PET-MAD, first guess at the structure, which DFT may not use (50 atoms): 22 s on 4 vCPUs (AMD EPYC).", "r²SCAN+U single point, 25 runs: from 18 s (50 atoms, 40 k-points, light settings) to 3.6 min (100 atoms, 20 k-points, spin-polarised, light settings) on 16 vCPUs (AMD EPYC), summing to 43 min.", "r²SCAN+U search for the lowest filling of the orbitals, 2 runs (50 atoms, 5 k-points, spin-polarised, light settings): 2.9 to 4.7 min each on 4 vCPUs (AMD EPYC).", "r²SCAN+U search for the lowest filling of the orbitals (100 atoms, 4 k-points, spin-polarised, light settings): 2.1 min on 16 vCPUs (AMD EPYC).", "r²SCAN+U relaxation, 10 runs: from 72 s (50 atoms, 81 k-points, 5 steps) to 16 min (50 atoms, 81 k-points, spin-polarised, 25 steps) on 16 vCPUs (AMD EPYC), summing to 53 min.", "r²SCAN+U relaxation, 2 runs (100 atoms, 40 k-points, spin-polarised, 2 steps): 3.3 to 5.0 min each on 32 vCPUs (AMD EPYC).", "r²SCAN+U single point with band energies, 2 runs (100 atoms, 40 k-points, spin-polarised): 9.3 min (bands at 24 k-points) and 17 min (bands at 97 k-points) on 16 vCPUs (AMD EPYC).", "Together these used 38 vCPU-hours."]}}